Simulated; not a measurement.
{"formula": "TlIn2SnBr5", "space_group": "Cmc2_1", "property": "Mössbauer parameters", "of": {"nucleus": "119Sn"}, "method": {"name": "r²SCAN+rVV10", "program": "dft", "known_error": "In our tests its isomer shifts missed 27 measured ones by 0.12 mm/s on average, and its splittings were typically a quarter off, and too large for tin(II)."}, "notes": ["The parameters are for atoms at rest. Velocities are for the γ ray of 23.87 keV. The splitting has the sign of eQVzz, for the excited level's tabulated quadrupole moment Q of −132 mb (Stone, IAEA, INDC(NDS)-0833, 2021).", "The isomer shift is against CaSnO₃ or SnO₂, from the density at the nucleus by a straight line that is fitted to the measured shifts of 27 sites. How well it ranks similar crystals hasn't been tested.", "Spin–orbit coupling is left out, which can move the gradients at and beside Tl, In and Sn. In our tests it moved some heavy elements' by next to nothing, and Bi's in Bi₂Se₃ by over half.", "The remaining notes are on the crystal's structure and ground state.", "Without spin–orbit coupling, the gap in r²SCAN+rVV10 of a halide of Tl or Pb is typically about 10% too narrow.", "With spin–orbit coupling a gap in r²SCAN+rVV10 is usually too narrow, so it needn't be nearer the real one than the gap without."], "caution": "The crystal's structure or ground state is in some doubt; see the notes after the results.", "values": {"sites": {"Sn": {"isomer_shift_mm_per_s": 4.2, "quadrupole_splitting_mm_per_s": 0.11, "Vzz_1e21_V_per_m2": -1.17, "asymmetry": 0.77, "Vzz_axis": "towards a neighbouring Br"}}}, "structure": {"cell": {"a": 4.241, "b": 19.153, "c": 16.066}, "sites": [["Tl", "4a", 0, 0.0536, 0], ["In", "4a", 0, 0.3609, 0.1697], ["In", "4a", 0, 0.4326, 0.7896], ["Sn", "4a", 0, 0.2546, 0.4041], ["Br", "4a", 0, 0.0184, 0.6808], ["Br", "4a", 0, 0.1074, 0.4413], ["Br", "4a", 0, 0.2219, 0.0301], ["Br", "4a", 0, 0.2523, 0.7698], ["Br", "4a", 0, 0.4124, 0.3607]], "relaxed_in": "r²SCAN+rVV10", "starting_structure": "a calculated one from the Alexandria database"}, "ground_state": {"method": "r²SCAN+rVV10", "program": "dft", "energy_above_hull_meV_per_atom": 98, "magnetic_order": "none"}, "notes_on_the_results": {"notes": ["By Löwdin's projections, Sn's valence shell holds 1.96 s and 1.44 p electrons, of which the p orbital along the axis of Vzz holds 0.49 electrons, and the two across it 0.48 each on average. These counts move charge from anions to cations, so they compare only between sites with like neighbours, and to about 0.03 electron. In our tests an imbalance of under 0.2 electron followed the gradient poorly. In a few test crystals an s electron was worth about +3.6 mm/s of shift, and a p electron −0.4.", "The remaining notes are on the crystal's structure and ground state.", "The crystal's relaxation moved far from the starting structure."]}, "run_times": {"this_property": ["r²SCAN+rVV10 single point with electric field gradients (18 atoms, 80 k-points): 31 s on 16 vCPUs (Intel Xeon).", "r²SCAN+rVV10 single point (18 atoms, 80 k-points): 44 s on 16 vCPUs (Intel Xeon).", "Together these used 20 vCPU-minutes."]}}